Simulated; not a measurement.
{"formula": "RuZn15", "space_group": "P-6m2", "property": "relaxed structure and formation energy", "method": {"name": "r²SCAN", "program": "dft", "known_error": "On alloys and other crystals with few anions or none in our tests, it missed measured formation enthalpies by 0.05 eV per atom and volumes by 1.5% on average. Its competing phases and elements may have used any of our builds. Put on one zero, their energies agreed within 0.13 meV per atom in nine of ten, but about one magnetic run in fifty ended in another state."}, "notes": ["A learned potential took the relaxation's first steps, and DFT finished it. No distortion of lower symmetry was looked for, except any that an order of spins or orbitals brings, so the crystal may be unstable against one.", "The hull is built from a list of measured and predicted phases of these elements, in the same method. Most of those were relaxed by a learned potential and then loosely by DFT, which in a few left the potential's cell as it was.", "In our tests the cohesive energies of 22 transition metals missed by 0.4 eV per atom on average, and a compound carries its elements' errors in proportion.", "The states at the Fermi level are averaged over about 0.1 eV.", "A label such as Zn1 counts that element's sites, in the structure's order.", "The formation energy is relative to hcp Ru and hcp Zn.", "Our list of phases has no other structure of this formula, so none was compared."], "values": {"formation_energy_eV_per_atom": -0.045, "energy_above_hull_meV_per_atom": 38, "cohesive_energy_eV_per_atom": 1.82, "band_gap_eV": 0.0, "states_at_fermi_level_per_eV_per_atom": 0.28, "unenhanced_sommerfeld_coefficient_mJ_per_K2_per_mol_of_atoms": 0.67, "density_g_per_cm3": 8.08, "volume_Å3_per_atom": 13.9, "magnetic_order": "none", "dimensions_of_bonding": 3, "is_polar": false, "nearest_neighbours_Å": {"Zn–Zn": 2.63, "Ru–Zn": 2.64}, "neighbours": {"Ru": "12 Zn (6 at 2.64 and 6 at 2.73 Å) [anticuboctahedron]", "Zn1": "12 Zn (6 at 2.68 and 6 at 2.73 Å) [anticuboctahedron]", "Zn2": "12 Zn (3 at 2.63, 3 at 2.70 and 6 at 2.73 Å) [anticuboctahedron]", "Zn3": "10 Zn at 2.66 to 2.78 Å and 2 Ru at 2.73 Å [anticuboctahedron]", "Zn4": "12 Zn at 2.63 to 2.75 Å [anticuboctahedron]", "Zn5": "1 Ru at 2.64 Å and 11 Zn at 2.66 to 2.75 Å [anticuboctahedron]"}, "lowest_mixture_of_other_formulas": [{"formula": "RuZn13", "space_group": "C2/m", "share_of_atoms": 0.875, "formation_energy_eV_per_atom": -0.094, "structure_is_by_analogy": true}, {"formula": "Zn", "share_of_atoms": 0.125}], "energy_above_that_mixture_meV_per_atom": 38}, "structure": {"cell": {"a": 5.462, "c": 8.61}, "sites": [["Ru", "1a", 0, 0, 0], ["Zn", "1b", 0, 0, 0.5], ["Zn", "2h", "1/3", "2/3", 0.257], ["Zn", "3j", 0.4973, 0.5027, 0], ["Zn", "3k", 0.5013, 0.4987, 0.5], ["Zn", "6n", 0.8344, 0.1656, 0.2469]], "relaxed_in": "r²SCAN", "before_relaxation": {"source": "a calculated one from the Alexandria database", "space_group": "P-6m2", "cell": {"a": 5.526, "c": 8.827}, "sites": [["Ru", "1a", 0, 0, 0], ["Zn", "1b", 0, 0, 0.5], ["Zn", "2h", "1/3", "2/3", 0.2575], ["Zn", "3j", 0.4966, 0.5034, 0], ["Zn", "3k", 0.502, 0.498, 0.5], ["Zn", "6n", 0.8343, 0.1657, 0.2437]]}}, "notes_on_the_results": {"notes": ["The relaxed crystal is itself among the listed phases, one from Alexandria.", "No lower state came from starting with parallel or opposed spins."]}, "run_times": {"relaxation_and_ground_state": ["The learned potential PET-MAD, first guess at the structure, which DFT may not use (16 atoms): 16 s on 4 vCPUs (AMD EPYC).", "r²SCAN single point, 6 runs (16 atoms): from 16 s (196 k-points, light settings) to 33 s (196 k-points, spin-polarised, light settings) on 4 vCPUs (AMD EPYC), summing to 2.6 min.", "r²SCAN single point, 4 runs: from 18 s (32 atoms, 98 k-points, spin-polarised, light settings) to 28 s (32 atoms, 96 k-points, spin-polarised, light settings) on 16 vCPUs (AMD EPYC), summing to 91 s.", "r²SCAN relaxation, 2 runs (16 atoms): 7 s (245 k-points, 5 steps) and 33 s (1,152 k-points, 4 steps) on 16 vCPUs (AMD EPYC).", "r²SCAN single point with band energies (16 atoms, 245 k-points, bands at 95 k-points): 10 s on 16 vCPUs (AMD EPYC).", "Together these used 49 vCPU-minutes."]}}